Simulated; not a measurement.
{"formula": "Ni2Ge", "space_group": "Pnma", "property": "pair of antisites", "of": {"defect": "Ge and Ni on each other's sites", "charge": 0}, "method": {"name": "r²SCAN supercell, relaxed in a fixed cell", "program": "dft", "known_error": "It wasn't checked against measurement; in our tests larger cells changed it by up to 0.52 eV, and may change it by more where the two atoms aren't neighbours or leave their sites."}, "notes": ["Two nearby atoms of unlike elements, from among Ge and Ni, were exchanged in a supercell of 72 atoms that repeats every 9.6 Å, and all atoms were relaxed in the fixed cell.", "An element's sites are numbered in the order in which the structure lists them."], "structure": {"cell": {"a": 5.096, "b": 3.788, "c": 7.183}, "sites": [["Ni", "4c", 0.0437, 0.25, 0.2072], ["Ni", "4c", 0.171, 0.25, 0.5604], ["Ge", "4c", 0.2124, 0.25, 0.8867]], "relaxed_in": "r²SCAN", "starting_structure": "a calculated one from the Materials Project"}, "values": {"energy_to_exchange_two_nearby_atoms_eV": 2.2}, "ground_state": {"method": "r²SCAN", "program": "dft", "energy_above_hull_meV_per_atom": 3, "magnetic_order": "none"}, "notes_on_the_results": {"notes": ["The cheapest pair is Ge–Ni2 (2.37 Å), whose exchange takes 2.20 eV.", "The mean distance to the atoms that were nearest to each site goes from 2.43 to 2.51 Å with Ni on Ge's site (8 Ni and 1 Ge, which end at 2.20 to 2.92 Å) and from 2.46 to 2.66 Å with Ge on Ni2's site (4 Ni and 3 Ge, which end at 2.20 to 3.02 Å). Those atoms are each site's nearest before the swap, and needn't be so afterwards. The distances that shorten by 0.4 Å or more, to under 3.6 Å, are 1 Ge–Ni from 3.22 to 2.65 Å, 2 Ge–Ni from 3.31 to 2.87 Å and 2 Ge–Ni from 3.73 to 3.22 Å. One Ge atom moves by 0.7 Å.", "A learned potential (PET-OMat) gave DFT its first guesses, and found no other low minimum by pushing the atoms around this pair, leaving aside any in which it goes back. Also relaxed: Ge–Ni2 (2.34 Å), 0.09 eV higher; Ge–Ni1 (2.61 Å), 0.20 eV higher; Ge–Ni1 (2.40 Å), 0.20 eV higher; Ge–Ni1 (2.46 Å), 0.44 eV higher. Part of that comparison is only on the relaxation's coarser k-points."]}, "run_times": {"this_property": ["The learned potential PET-OMat, relaxations of a supercell with an antisite pair (72 atoms, 5 defect positions): 29 s on 16 vCPUs (Intel Xeon).", "r²SCAN relaxation in a fixed cell, 6 runs (72 atoms, 24 k-points): from 2.3 min (4 steps) to 3.6 min (5 steps) on 16 vCPUs (AMD EPYC), summing to 17 min.", "r²SCAN single point, 13 runs: from 70 s (12 atoms, 1,080 k-points) to 8.5 min (72 atoms, 180 k-points) on 16 vCPUs (AMD EPYC), summing to 70 min.", "r²SCAN single point (12 atoms, 144 k-points): 18 s on 4 vCPUs (AMD EPYC).", "Together these used 23 vCPU-hours.", "Its runs, timed or not, include those on the perfect crystal."]}}